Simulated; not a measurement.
{"formula": "RbIrCdH6", "space_group": "P312", "property": "spin–orbit splittings at the band edges", "method": {"name": "r²SCAN with spin–orbit coupling", "program": "dft", "known_error": "In our tests on 11 semiconductors with no atom heavier than tellurium, r²SCAN's split-off energies were typically 5% under the measured ones (in Carrier and Wei, arXiv:cond-mat/0403409), while its gaps are usually too narrow, and its spin splittings have had only one test against measurement (Sakano et al., arXiv:1205.3005)."}, "notes": ["The bands, and so the gap, were made self-consistent with spin–orbit coupling, with no atom moved.", "Coordinates of k are in the reciprocal axes of the conventional cell.", "The remaining notes are on the crystal's structure and ground state.", "The gap in r²SCAN is typically 20 to 30% too narrow, by our tests.", "With spin–orbit coupling a gap in r²SCAN is usually too narrow, so it needn't be nearer the real one than the gap without."], "structure": {"cell": {"a": 4.903, "c": 6.117}, "sites": [["Rb", "1a", 0, 0, 0], ["Ir", "1d", "1/3", "2/3", 0.5], ["Cd", "1f", "2/3", "1/3", 0.5], ["H", "6l", 0.0802, 0.3897, 0.3319]], "relaxed_in": "r²SCAN", "starting_structure": "a calculated one from the Alexandria database"}, "values": {"r²SCAN_gap_without_the_coupling_eV": 3.2, "r²SCAN_gap_with_the_coupling_eV": 2.99, "valence_top_at": "near k = (0.67, −0.33, 0.33)", "conduction_bottom_at": "near k = (0.33, 0.33, 0.42)", "valence_spin_splitting_meV": 620, "conduction_spin_splitting_meV": 13}, "ground_state": {"method": "r²SCAN", "program": "dft", "energy_above_hull_meV_per_atom": 0, "magnetic_order": "none"}, "notes_on_the_results": {"notes": ["Without the coupling, neither edge is a threefold level that lies clear of the other bands, so no split-off energy is given.", "Spins at the valence edge: the next level's spin isn't opposed to the edge's. The edge and the nearest level with an opposed spin lie 618 meV apart, with their spins along [0 0 1]. The edge is a valley away from the k-points at which time reversal makes them meet, so it has no linear coefficient. Of such points the band comes nearest to the edge at A, 87 meV lower, near which its branches part by 2αk, with α of 0.48 eV Å along [0 0 1] and next to nothing across it.", "Spins at the conduction edge: the band's two branches lie 13 meV apart, with their spins along [0 0 1]. The edge is a valley away from the k-points at which time reversal makes them meet, so it has no linear coefficient. Of such points the band comes nearest to the edge at L, 181 meV higher, near which its branches part by 2αk, with α of 0.14 eV Å across [0 1 −1] and next to nothing along it."]}, "run_times": {"this_property": ["r²SCAN+SOC single point with band energies (9 atoms, 81 k-points, with a search for the band edges over many further k-points): 12 s on 16 vCPUs (Intel Xeon)."]}}